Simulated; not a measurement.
{"formula": "MnPt2", "space_group": "Cmcm", "property": "altermagnetism and spin splitting", "method": {"name": "r²SCAN", "program": "dft", "known_error": "Its classing of a given order agreed with a second analysis for all 137 antiferromagnets in our tests, so it is as sure as the calculated order and structure."}, "notes": ["In the calculated order, spins are opposed in all of the Mn–Mn pairs at 2.85 Å and in none at 3.83 Å. The real crystal's pattern can be another.", "The values leave out spin–orbit coupling.", "The remaining notes are on the crystal's structure and ground state.", "r²SCAN can give a metal moments that are too large, or that the real one lacks, and can choose the wrong order.", "r²SCAN's large moments on Mn made several metals' volumes over 5% too large in our tests."], "caution": "The crystal's structure or ground state is in some doubt; see the notes after the results.", "structure": {"cell": {"a": 3.832, "b": 11.813, "c": 3.968}, "sites": [["Mn", "4c", 0, 0.0866, 0.25], ["Pt", "4c", 0, 0.4206, 0.25], ["Pt", "4c", 0, 0.7446, 0.25]], "relaxed_in": "r²SCAN", "starting_structure": "a calculated one from the Alexandria database"}, "values": {"is_altermagnet": false, "largest_spin_moment_within_a_sphere_μB": 4.03}, "ground_state": {"method": "r²SCAN", "program": "dft", "energy_above_hull_meV_per_atom": 34, "magnetic_order": "antiferromagnetic"}, "notes_on_the_results": {"notes": ["It isn't an altermagnet, since an inversion takes one spin's atoms to the other's, which makes the two spins' bands the same at every k-point. None of the orders that were searched is one.", "The remaining notes are on the crystal's structure and ground state.", "Another structure of this formula, one built by analogy with a form of MnPd₂, in space group Pnma, lies 21 meV per atom below the crystal."]}}